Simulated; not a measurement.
{"formula": "HgTe", "space_group": "P3_221", "property": "Pockels effect", "method": {"name": "r²SCAN perturbation theory for χ⁽²⁾, the Raman tensors and the Born charges, and r²SCAN+rVV10 finite displacements for the vibrations at Γ, in a clamped cell at 0 K and at low optical frequency", "program": "The DFT code, with our own scripts for combining those by Veithen, Gonze and Ghosez's formula", "known_error": "In our tests on three crystals whose gaps in r²SCAN are under 1.5 eV, CdSe's r was 0.9 times the measured one, GaAs's 1.4 times, and CuCl's had the wrong sign."}, "notes": ["r is in Voigt's notation, with x along a and z along c. Symmetry gives the entries that aren't listed, and all change sign in the inverted crystal.", "Each largest value is over all polarisations of the light and directions of the field. The field's sense, which isn't given, is the one that makes r positive, and its parts' signs follow that.", "A field E changes the refractive index n by −n³rE/2.", "A direction in square brackets is a lattice vector's.", "The tests that give the known error had no compound of Hg.", "The values leave out spin–orbit coupling.", "The remaining notes are on the crystal's structure and ground state.", "Without spin–orbit coupling, a narrow gap in r²SCAN+rVV10 of a compound of Sb, Te, Hg or Tl can be too wide as well as too narrow."], "values": {"largest_r_pm_per_V": 4.11, "largest_n3r_pm_per_V": 218, "largest_n3r_over_the_permittivity_along_the_field_pm_per_V": 7.69, "of_the_largest_r": {"light_polarised": "at θ = 62° from z and φ = −30° from x", "field": "along [110]", "electrons_part_pm_per_V": 0.63, "ions_part_pm_per_V": 3.47, "clamped_permittivity_along_the_field": 28.3, "vibrations_that_give_most": [{"frequency_cm-1": 32, "part_pm_per_V": 1.56, "kinetic_energy": "88% on Hg and 12% on Te"}, {"frequency_cm-1": 58, "part_pm_per_V": 1.18, "kinetic_energy": "84% on Hg and 16% on Te"}, {"frequency_cm-1": 69, "part_pm_per_V": 0.71, "kinetic_energy": "90% on Te"}]}, "of_the_largest_n3r": {"light_polarised": "at θ = 54° from z and φ = −30° from x", "field": "along [110]", "refractive_index": 3.793, "r_pm_per_V": 3.99, "electrons_part_pm_per_V": 0.52, "ions_part_pm_per_V": 3.47, "vibrations_that_give_most": [{"frequency_cm-1": 32, "part_pm_per_V": 1.72, "kinetic_energy": "88% on Hg and 12% on Te"}, {"frequency_cm-1": 58, "part_pm_per_V": 1.1, "kinetic_energy": "84% on Hg and 16% on Te"}]}, "r_pm_per_V": {"r11": 2.98, "r41": -2.15}, "electrons_parts_pm_per_V": {"r11": 0.81, "r41": 0.0}, "ions_parts_pm_per_V": {"r11": 2.18, "r41": -2.15}, "refractive_indices_for_light_polarised": {"across c": 3.627, "along c": 4.178}}, "measured": ["Measured on HgTe (F-43m): refractive index 3.7."], "structure": {"cell": {"a": 4.558, "c": 10.285}, "sites": [["Hg", "3a", 0.3372, 0, "2/3"], ["Te", "3b", 0.4695, 0, "1/6"]], "relaxed_in": "r²SCAN+rVV10", "starting_structure": "a calculated one from the Materials Project"}, "ground_state": {"method": "r²SCAN+rVV10", "program": "dft", "energy_above_hull_meV_per_atom": 9, "magnetic_order": "none"}, "notes_on_the_results": {"notes": ["The electrons' response keeps r²SCAN's own gap, which is about 0.7 eV on its k-mesh, though a mesh can miss the band edges. The cell is clamped, as above its acoustic resonances, so the part that a piezoelectric strain adds is left out.", "The ratio of n³r to the clamped permittivity along the field is largest for about the same light and field as n³r.", "The remaining notes are on the crystal's structure and ground state.", "The crystal lies 9 meV per atom above another structure of this formula, a measured one (COD 1537778) in space group F-43m."]}, "run_times": {"this_property": ["r²SCAN DFPT Raman tensors and χ⁽²⁾ with their ground state (6 atoms, 75 k-points, 864-point k-mesh for the field's response in a reduced basis): 24 min on 16 vCPUs (AMD EPYC).", "r²SCAN+rVV10 finite-difference Γ-point phonons with their ground state (6 atoms, 144 k-points): 5.1 min on 16 vCPUs (AMD EPYC).", "r²SCAN DFPT permittivity and Born charges with their ground state (6 atoms, 144 k-points, 1,600-point k-mesh for the field's response in a reduced basis): 14 min on 16 vCPUs (Intel Xeon).", "Together these used 11 vCPU-hours."]}}